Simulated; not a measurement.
{"formula": "Y4C7", "space_group": "P2_1/c", "property": "surface energy and band edges", "of": {"face": "(0 0 1)", "termination": "Y, with 2 C at 0.77 Å beneath it as cut"}, "method": {"name": "r²SCAN on a slab, with HSE06 for the band edges that are marked so", "program": "dft", "known_error": "In our tests on ten faces, ionisation energies were on average 0.4 eV off in HSE06 and 0.8 in r²SCAN, and up to 1.1 and 1.7 too low (MgO), and seven faces' affinities 0.3 and 0.4 eV off on average, and up to 0.9 and 1.2; the surface energy is untested."}, "notes": ["The band edges are the crystal's own, and leave out the face's states in the gap.", "The cut isn't flat, but goes round some atoms.", "The Y–Y pairs were taken for bonds by their distances alone. Here those atoms are at most weakly bonded to each other, so those pairs are better read as contacts.", "The slab is bare and stoichiometric. A learned potential (PET-OMat) chose its cut and starting positions, from which r²SCAN relaxed it, with its middle held. A reconstruction may have been missed.", "The remaining notes are on the crystal's structure and ground state.", "In an intermetallic compound, boride, carbide or silicide of a transition metal, the gap in r²SCAN can be too wide as well as too narrow."], "structure": {"cell": {"a": 3.708, "b": 12.607, "c": 13.778, "beta": 98.74}, "sites": [["Y", "4e", 0.1247, 0.0392, 0.3817], ["Y", "4e", 0.1326, 0.1959, 0.7896], ["Y", "4e", 0.2642, 0.7373, 0.4924], ["Y", "4e", 0.3008, 0.015, 0.1077], ["C", "4e", 0.1674, 0.6405, 0.3243], ["C", "4e", 0.2084, 0.1169, 0.95], ["C", "4e", 0.2456, 0.1101, 0.5484], ["C", "4e", 0.3033, 0.6515, 0.243], ["C", "4e", 0.3749, 0.671, 0.1521], ["C", "4e", 0.4099, 0.5837, 0.7714], ["C", "4e", 0.4147, 0.1043, 0.6396]], "relaxed_in": "r²SCAN", "starting_structure": "a calculated one from the Materials Project", "slab": {"atoms": 88, "thickness_A": 27.2, "surface_cell": {"a": 3.71, "b": 12.61, "gamma": 90.0}}}, "values": {"surface_energy_J_per_m2": 1.78, "ionisation_energy_eV": 3.1, "electron_affinity_eV": 2.26, "ionisation_energy_hse06_eV": 3.27, "electron_affinity_hse06_eV": 2.09, "gap_at_face_eV": 0.47, "empty_surface_states_below_conduction_bottom_eV": 0.37, "tensile_surface_stress_averaged_over_directions_N_per_m": -0.7, "outer_atoms_move_out_from_slab_middle_A": {"Y": -0.19}}, "ground_state": {"method": "r²SCAN", "program": "dft", "energy_above_hull_meV_per_atom": 0, "magnetic_order": "none"}, "notes_on_the_results": {"notes": ["The cut breaks 21.4 Y–C (2.44 to 2.76 Å) and 15.0 Y–Y (3.45 to 3.66 Å) bonds per nm², besides 4.3 Y–C (3.06 Å) contacts, for the two new faces together."]}, "run_times": {"this_property": ["The learned potential PET-OMat, first guess at the structure, which DFT may not use (44 atoms): 9 s on 4 vCPUs (AMD EPYC).", "The learned potential PET-OMat, screening and relaxations of candidate slabs, 4 runs: from 3.0 min (at most 128 atoms, 1 face) to 11 min (at most 200 atoms, 7 faces) on 16 vCPUs (AMD EPYC), summing to 25 min.", "r²SCAN relaxation in a fixed cell, 7 runs (cell with vacuum): from 36 s (44 atoms, 12 k-points, 9 steps) to 5.9 min (220 atoms, 4 k-points, 9 steps) on 16 vCPUs (AMD EPYC), summing to 16 min.", "r²SCAN single point, 12 runs: from 15 s (44 atoms, 10 k-points, cell with vacuum) to 4.9 min (88 atoms, 60 k-points, cell with vacuum) on 16 vCPUs, summing to 16 min.", "r²SCAN single point with band energies, 4 runs: from 10 s (44 atoms, 32 k-points, bands at 1 k-point) to 4.5 min (220 atoms, 9 k-points, bands at 12 k-points, cell with vacuum) on 16 vCPUs (AMD EPYC), summing to 6.6 min.", "HSE06 single point with band energies (44 atoms, 28 k-points, bands at 6 k-points): 2.2 min on 32 vCPUs (AMD EPYC).", "HSE06 single point, out of memory (132 atoms, 4 k-points, cell with vacuum): 47 s on 16 vCPUs (AMD EPYC).", "HSE06 single point, 2 runs (44 atoms, cell with vacuum): 23 min (10 k-points) and 25 min (12 k-points) on 16 vCPUs (AMD EPYC).", "Together these used 31 vCPU-hours.", "These runs were for 3 cuts of its faces together."]}}